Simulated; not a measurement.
{"series": "MoF5* → MoF4* + F* on tetragonal MoSi₂(112)", "what_changes": "the layer that covers the face", "about": "These values are gathered from the members' own records, and the series may have further members that aren't given here. A pair of members is compared in the methods that have both. The methods disagree on it if two put it in opposite orders, each by more than any stated margin, and it's otherwise too close to tell if one is within that margin. Signs are counted likewise. A percentage is null where the mean size is within the margin. Agreement between methods doesn't show that they're right.", "quantities": [{"quantity": "the top above the free molecule, in eV", "methods_and_checks": ["Plane-wave PAW DFT. rev-vdW-DF2 made the structures and vibrations, from starts that learned potentials proposed, and r²SCAN+rVV10, optB88-vdW and RPBE are single points on those structures. optB88-vdW is close kin to rev-vdW-DF2, so their agreement shows little. RPBE has no dispersion, so it binds large fragments too weakly, to the slab and to each other. A star marks what is adsorbed. Energies are electronic, with no zero-point energy unless they say so. PET-MAD ran with D3 dispersion. A covered cell keeps its whole layer, and no barrier to getting through that is counted. Against 15 barriers of small molecules on Ru, Rh, Ir and NiAl, derived from measurements (three are those of functionals that match molecular beams, one of them RPBE), the mean absolute error was 0.41 eV (46% of the mean size) in rev-vdW-DF2, 0.50 (55%) in r²SCAN+rVV10, 0.35 (39%) in optB88-vdW and 0.16 (18%) in RPBE. On average rev-vdW-DF2 put the 7 from the gas 0.56 eV (77%) too low, the 5 splittings on the surface 0.29 eV (31%) too low and the 3 recombinations 0.28 eV (22%) too high. In rev-vdW-DF2, 29 differences between them of over 0.2 eV (0.87 on average) were 58% off, and 86% had the right sign. So rev-vdW-DF2 missed our pass mark (0.2 eV and 25%, with differences under 50% off and 85% right in sign). RPBE met it. Trends between faces are barely tested. No measured case had a halogen, a precursor or a large ligand, or was on Mo or a silicide. That check is of clean faces. Among spectators only two values were checked, water's binding among O on Ru and CO's barrier to burning among O on Rh (with 0.44 of a layer, against the measured 0.5), and the mean absolute error was 0.18 eV (20% of the mean size) in rev-vdW-DF2, 0.33 (37%) in r²SCAN+rVV10, 0.18 (21%) in optB88-vdW and 0.27 (30%) in RPBE. These are too few for a pass."], "members": [{"member": "none", "rev-vdW-DF2": -2.59, "r²SCAN+rVV10": -3.14, "optB88-vdW": -2.71, "RPBE": -1.54}, {"member": "N(CH3)2*, 4 in the cell, or 3.2 a nm²", "note": "On the lowest proposed path DFT found no saddle, and its start relaxed straight to the products. Its own record lists doubts.", "rev-vdW-DF2": -2.53, "r²SCAN+rVV10": -2.76, "optB88-vdW": -2.72}, {"member": "I*, 7 in the cell, or 5.6 a nm²", "note": "Its own record lists doubts. ", "rev-vdW-DF2": -0.47, "r²SCAN+rVV10": -0.9, "optB88-vdW": -0.55, "RPBE": 1.88}, {"member": "CH3*, 8 in the cell, or 6.5 a nm²", "note": "Its own record lists doubts. ", "rev-vdW-DF2": -0.67, "r²SCAN+rVV10": -0.8, "optB88-vdW": -0.82, "RPBE": 1.52}, {"member": "Cl*, 8 in the cell, or 6.5 a nm²", "note": "Its own record lists doubts. ", "rev-vdW-DF2": -0.74, "r²SCAN+rVV10": -1.09, "optB88-vdW": -0.84, "RPBE": 1.29}, {"member": "H*, 9 in the cell, or 7.3 a nm²", "note": "On the lowest proposed path DFT found no saddle, and its start relaxed straight to the products. Its own record lists doubts. ", "rev-vdW-DF2": -2.25, "r²SCAN+rVV10": -2.57, "optB88-vdW": -2.25, "RPBE": -0.82}, {"member": "F*, 18 in the cell, or 14.5 a nm²", "note": "Its own record lists doubts. ", "r²SCAN+rVV10": -0.04, "optB88-vdW": 0.62, "RPBE": 3.22}, {"member": "Si*, 21 in the cell, or 16.9 a nm²", "note": "On the lowest proposed path DFT found no saddle, and its start relaxed straight to the products. Its own record lists doubts. ", "rev-vdW-DF2": -1.89, "r²SCAN+rVV10": -2.1, "optB88-vdW": -2.03, "RPBE": -0.95}, {"member": "Mo*, 24 in the cell, or 19.4 a nm²", "note": "On the lowest proposed path DFT found no saddle, and its start relaxed straight to the products. Its own record lists doubts.", "r²SCAN+rVV10": -6.28, "optB88-vdW": -5.65, "RPBE": -3.94}]}]}